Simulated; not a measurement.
{"formula": "Ni4AlSi2", "space_group": "P2_1/m", "property": "orbital make-up of the electronic states", "method": {"name": "r²SCAN, with Löwdin's projections of the states", "program": "our DFT code", "known_error": "In our tests on 61 crystals, our DFT code and VASP agreed within 0.05 eV on a centre and 1 point on a share nine times in ten, but another choice of orbitals often changes a share by 10 to 60% of itself, and typically moves a centre by 0.1 eV, or by 0.3 for an early metal's d and 0.7 for a metal's p."}, "notes": ["Our DFT code projects the states on free atoms' orbitals, made orthogonal by Löwdin's method, and our own script averages over energy, so counts and shares are approximate.", "A shell's centre is the mean energy of the middle 80% of its filled states, over all its element's atoms, and its marks are the means around their 10% and 90% points. Its count includes its share of the bonds, so a formally empty shell has one too.", "Energies are from the Fermi level, and states are counted down to −12 eV, or −17 for Al 3p and Si 3p. A shell may have gaps between its marks, so its centre is a mean and needn't be a level. Weight in a distant band can pull a mark far out, and the centre too.", "Densities of states are of both spins, and are converged to about 5%, except beside narrow peaks and in dips. Those at the Fermi level are averaged over about 0.1 eV, so beside a steep edge they take in its tail.", "The rest of the states lies in shells that aren't named, such as most elements' outer s, or in no orbital, as between the atoms. Most metals' empty p shells aren't projected on, so their neighbours' counts and shares take in part of that weight."], "values": {"filled_shells": {"Ni 3d": {"electrons_per_atom": 8.9, "centre_eV": -2.49, "lower_mark_eV": -4.5, "upper_mark_eV": -1.0}, "Al 3p": {"electrons_per_atom": 2.3, "centre_eV": -4.69, "lower_mark_eV": -10.1, "upper_mark_eV": -1.3}, "Si 3p": {"electrons_per_atom": 3.0, "centre_eV": -4.83, "lower_mark_eV": -8.3, "upper_mark_eV": -1.4}}, "states_at_the_fermi_level_per_eV_per_atom": 0.4, "mean_states_per_eV_per_atom_in_ranges_from_the_fermi_level": {"−1.5 to 0 eV": 0.78, "−0.3 to 0 eV": 0.44, "0 to 0.3 eV": 0.37, "0 to 1.5 eV": 0.28}, "shares_at_the_fermi_level_percent": {"Ni 3d": 62, "Si 3p": 21, "Al 3p": 6, "the rest": 12}, "states_at_the_fermi_level_per_eV_per_atom_of_its_element": {"Ni 3d": 0.43, "Al 3p": 0.16, "Si 3p": 0.29}}, "structure": {"cell": {"a": 5.811, "b": 3.718, "c": 7.479, "beta": 95.35}, "sites": [["Ni", "2e", 0.0054, 0.25, 0.3577], ["Ni", "2e", 0.4596, 0.25, 0.388], ["Ni", "2e", 0.66, 0.25, 0.0911], ["Ni", "2e", 0.9774, 0.25, 0.8815], ["Al", "2e", 0.2888, 0.25, 0.6853], ["Si", "2e", 0.2722, 0.25, 0.1054], ["Si", "2e", 0.7721, 0.25, 0.599]], "relaxed_in": "r²SCAN", "starting_structure": "a calculated one from the Alexandria database"}, "ground_state": {"method": "r²SCAN", "program": "our DFT code", "energy_above_hull_meV_per_atom": 51, "magnetic_order": "none"}, "notes_on_the_results": {"notes": ["Within 1.5 eV of the Fermi level the density of states, per eV and atom and averaged over about 0.1 eV, is highest (1.79) at the lower end of that range. Within 1.5 eV of the Fermi level it is lowest (0.23) at +1.30 eV."]}, "run_times": {"this_property": ["Our DFT code, r²SCAN single point with density of states (14 atoms, 300 k-points, 1,944-point k-mesh for the density of states): 56 s on 16 vCPUs (AMD EPYC)."]}}